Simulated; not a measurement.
{"defect": "a dangling bond on Si, backed by three O", "passivant": "OH", "place": "3.6 Å into the amorphous SiO₂ from interface 2, strained Si₀.₇₅Ge₀.₂₅(001) under SiO₂", "stack": "SiO₂ on strained Si₀.₇₅Ge₀.₂₅(001)", "series": ["one dangling bond's passivants (at H113, a dangling bond on Si, backed by three O) in a stack of SiO₂ on strained Si₀.₇₅Ge₀.₂₅(001), by the passivant", "OH on the dangling bonds in a stack of SiO₂ on strained Si₀.₇₅Ge₀.₂₅(001)", "OH, at the dangling bond that H113 leaves in a stack of SiO₂ on Si(001) (model 3), and in stacks of the same bonding, by the channel's share of Ge"], "model": "The clean cell has 208 atoms and is 10.9 × 10.9 Å in the plane. It repeats 18 Å of Si₀.₇₅Ge₀.₂₅ and 12 Å of amorphous SiO₂, with no vacuum. In the plane the Si₀.₇₅Ge₀.₂₅ has r²SCAN's lattice constant of Si (a = 5.444 Å). The alloy is ordered, but its atoms that bond to the film's anions are all Si, and so are those that bear H. Its band edges are those of a 16-atom cell of another order, which in r²SCAN lay within 0.06 eV (about 10% of the gap) of the mean of six random 64-atom ones. The film is one small, fully bonded network of about 2.2 g/cm³, which stands in for the glass. The channel's atoms with one, two and three bonds to O number 2, 5 and 2 at interface 1, and 2, 5 and 0 at interface 2. The cell has the bonds of a model of SiO₂ on Si(001). That is one of 48 networks that were annealed by switching bonds under a model of springs, with six H atoms on chosen sorts of site. The learned potential PET-MAD relaxed the lowest, and r²SCAN chose among eight for a low energy, a clean gap, a small field in the channel and a usual density. The cell was aged until 47 anneals and pushes with PET-MAD proposed nothing that r²SCAN put 0.01 eV lower. r²SCAN then relaxed its atoms and its period. A real interface has many local structures, and this is only one. The disorder of so small a cell leaves a built-in field of about 0.5 V/nm in the film, in HSE06, which shifts its levels with depth. The alloy's order has two planes of pure Si and two of half Ge in turn, which a trend with depth will follow. The three planes beside interface 2 have no Ge.", "method": "Plane-wave PAW DFT in our DFT code, with waves that fade out about a cutoff of 510 eV and end at 561, the one k-point (¼, ¼, ¼) and 0.01 eV of Gaussian smearing. The meta-GGA r²SCAN and the screened hybrid HSE06 each relaxed all the atoms, at a fixed lattice. The learned potential PET-MAD, which knows no charge, relaxed 12 starts of the bare defect and 50 with the passivant, and proposed their forms. Rough neutral single points, and then the relaxed states' orbitals, suggested which charges could be stable with the Fermi level between about -1.6 and 2.5 eV on HSE06's scale below. No charge past ±4 was tried, nor past ±2 in a cell that differs from the clean one only by an O atom or an added H. r²SCAN relaxed the likeliest forms, and any that were built by rule, with the charge +1, 0 or −1 when bare and 0 with the passivant. In each charge that the passivated one held, it also relaxed any new form among the lowest two that another learned potential found from those forms and 32 or more distortions. For the passivated defect that search had two rounds, whose starts and forms are counted together, repeats included. The second had more and other distortions, and handed up to twice as many forms to r²SCAN. HSE06 relaxed the lowest of them, and further starts. Each charge's lowest state was then solved again with a free spin and a search for lower electronic states. A charge counts only if it stays at the defect, and its periodic images are removed by this study's own solution of Komsa and Pasquarello's model for layered dielectrics. The single points are only of the charges that HSE06 holds. So small a cell can't show a shallow level. A layer's band edges are calculated apart, in the same functional on a k-mesh, and lined up by the potential at its inner atoms. They are the bulk material's, and lack a thin layer's confinement, though a monolayer's are those of the lone sheet. A crystal's have r²SCAN's shift from spin–orbit coupling, which nothing else has, and a glass's lie in the tails of its bands. No energy has vibrations or temperature.", "known_errors": "Against 10 measured activation energies of H₂'s reaction with dangling bonds and of the H's loss, with zero-point terms, HSE06 was 0.35 eV off on average (16% of their size). That missed our marks, but beat predicting no change between like cases. The others' mean misses were: HISS 0.36 eV (17%), r²SCAN 0.39 eV (18%). At the Si and Ge of a channel, its barriers counted from H₂ in the gas were on average 0.33 eV too low (21%), and its energies to free an H atom 0.48 eV too high (18%). Some of the measured barriers count from H₂ dissolved in the oxide, which could move that first error by 0.1 eV (6%) either way. Those are all in Si, SiGe, SiC or SiO₂, and no other material's, passivant's or step's energy was checked. r²SCAN's anharmonic X–H stretches were on average 2.6% from 12 measured ones, some of them on free surfaces. That failed our check, as it did no better between like cases than predicting no change. Against 10 measured levels of dangling bonds at Si and SiC under SiO₂, HSE06 was 0.58 eV off on average (28% of the gap). That failed our check, as it did no better between like cases than predicting no change. On Si its +1/0 levels were on average 0.31 eV too low (28%), and its 0/−1 levels 0.13 eV too high (12%). On SiC those of a C adatom over a second-layer C, which may not be the measured centre, were 2.01 eV too high (62%). Against 46 measured levels of main-group defects in bulk crystals, placed in the middle of such stacks' channels, HSE06 gave a value for 43, and was 0.13 eV off on average (7% of the gap). That missed our marks, but beat predicting no change between like cases. Against 24 measured levels of transition metals placed likewise, HSE06 was 0.18 eV off on average (13% of the gap). That passed our check. Against 9 measured levels in insulators, which are less surely assigned, HSE06 gave a value for 7, and was 0.54 eV off on average (8% of the insulator's calculated gap), mostly too low. That missed our marks, but beat predicting no change between like cases. Against 36 measured valence offsets at insulators, HSE06 was 0.73 eV off on average (36% of their size), mostly too low. That missed our marks, but beat predicting no change between like cases. HSE06's isotropic hyperfine couplings were a median of 22% from 9 measured ones. That missed our marks, but beat predicting no change between like cases. A 4×4 k-mesh moved r²SCAN's formation energies of seven defects by up to 0.03 eV (about 1%) in a stack on Si that is 12 Å wide, and a Si vacancy's by 0.18 eV (about 5%) in one of 11 Å. The search for forms had one round unless the method says two, and it can miss a lower one, above all in a glass. After one round, a harder search put some charge over 0.1 eV lower in r²SCAN in 18 of 70 random defects, by 0.55 eV on average (19% of those formation energies) and up to 1.3. After two, a third round did so in 8 of 50 others, by 0.47 eV on average (23% of those formation energies) and up to 1.0. A state with fewer than two unpaired electrons had our DFT code's light search for lower electronic states, and its standard one lowered none of 180 such states. In 139 defects, VASP's r²SCAN levels on the same structures differed by 0.02 eV on average (0.8% of the first layer's HSE06 gap). In 73 cases drawn at random, a wider search from another seed found a passivated form over 0.1 eV lower in r²SCAN for 21, by up to 3.44 eV (74% of its binding energy). In 69 cases, VASP's r²SCAN binding energy on the same structures differed by 0.03 eV on average (0.5%).", "notes": ["The stack was built round an H atom at this site, so a larger passivant may have less room than one that was there as the insulator grew.", "In each charge the search preferred forms in which the passivant stays as a cap on that atom. One with other bonds can be lower.", "Bare: In r²SCAN the search found a lower electronic state for charge −1, whose energy is given without a relaxation of its own.", "Bare: In charge 0 the atoms ended in different forms in HSE06 and r²SCAN, so part of their difference is one of structure.", "Bare: The defect may have further levels in its own layer's wider gap, since a charge whose orbital lies in the bands of Si₀.₇₅Ge₀.₂₅ can't be kept on it here.", "Bare: At a level outside the gap of Si₀.₇₅Ge₀.₂₅, one of the two charges would in time give its carrier to those bands. It stays at the defect here, since this thin cell's gap is wider or its own atoms hold it.", "With the passivant: No other charge was run, as no form had an orbital at the defect that could take one in that range. This cell can't show a shallow level.", "With the passivant: The defect may have further levels in its own layer's wider gap, since a charge whose orbital lies in the bands of Si₀.₇₅Ge₀.₂₅ can't be kept on it here."], "conventions": "Edges, levels and orbitals count from each functional's own valence edge of Si₀.₇₅Ge₀.₂₅, where that layer comes nearest to the bare defect. A built-in field makes that edge vary with depth, which moves any energy that changes the charge. A binding energy is what it takes to remove the passivant, and a reaction energy is negative where passivation gives energy off. An energy at an edge or at mid-gap has the Fermi level there in Si₀.₇₅Ge₀.₂₅, and each defect in its lowest held charge. Atoms keep their numbers in the clean stack, added ones follow those, and z runs across the layers. Each near atom is at its periodic image nearest the defect, so a bond may cross the cell's edge. An IAO charge is an atom's charge in our DFT code's intrinsic atomic orbitals.", "band_edges_eV": {"HSE06": {"Si₀.₇₅Ge₀.₂₅": {"valence": 0.0, "conduction": 0.91}, "amorphous SiO₂": {"valence": -4.18, "conduction": 3.29}}, "HISS": {"Si₀.₇₅Ge₀.₂₅": {"valence": 0.0, "conduction": 1.17}, "amorphous SiO₂": {"valence": -4.69, "conduction": 3.85}}, "TASK": {"Si₀.₇₅Ge₀.₂₅": {"valence": 0.0, "conduction": 0.84}, "amorphous SiO₂": {"valence": -3.93, "conduction": 4.56}}, "r²SCAN": {"Si₀.₇₅Ge₀.₂₅": {"valence": 0.0, "conduction": 0.57}, "amorphous SiO₂": {"valence": -3.56, "conduction": 2.8}}, "G₀W₀ from HSE06, in the bulk crystal, on HSE06's scale, with no like correction to the defect's levels": {"known_error": "G₀W₀'s edges aren't shown to be better than the hybrids'. It has no vertex terms or vibrations, its gap of Si is 1.41 eV, or 26% over the 1.12 measured at room temperature, and a start from r²SCAN made seven crystals' gaps 6 to 15% narrower.", "Si₀.₇₅Ge₀.₂₅": {"valence": -0.55, "conduction": 0.63}}}, "binding_energy_eV": {"against a free OH radical": {"with both in charge 0": {"HSE06": 5.86, "HISS": 5.98, "r²SCAN": 5.9}, "at the valence edge": {"HSE06": 5.86, "HISS": 5.97, "r²SCAN": 5.9}, "at mid-gap": {"HSE06": 5.86, "HISS": 5.98, "r²SCAN": 5.9}, "at the conduction edge": {"HSE06": 5.86, "HISS": 5.98, "r²SCAN": 5.9}}}, "reaction_energy_at_mid-gap_eV": {"exchanging atoms with O₂ molecules and H₂ molecules": {"HSE06": -5.47, "HISS": -5.75, "r²SCAN": -5.45}, "from H₂O, giving off 1/2 H₂": {"HSE06": -2.86, "HISS": -2.99, "r²SCAN": -2.97}}, "effect on the gap of Si₀.₇₅Ge₀.₂₅": {"bare, it is neutral across the gap; with the passivant, it is neutral across the gap": ["HSE06", "r²SCAN"], "bare, it has a deep level in the gap; with the passivant, it is neutral across the gap": ["HISS"]}, "lowest_held_charges_as_the_Fermi_level_rises_through_that_gap": {"bare": {"HSE06": ["0"], "HISS": ["+1", "0"], "TASK": ["0"], "r²SCAN": ["0"]}, "passivated": {"HSE06": ["0"], "HISS": ["0"], "r²SCAN": ["0"]}}, "charge_transition_levels_eV": {"bare": {"+1/0": {"HSE06": -0.17, "HISS": 0.01, "TASK": -0.55, "r²SCAN": -0.5}}, "passivated": "No deep level was found."}, "agreement_of_the_functionals": {"spread_of_the_binding_energy_at_mid-gap": "0.12 eV, or 2% of HSE06's binding energy", "all_give_the_reaction_with_the_elements_one_sign": true, "all_give_one_effect_on_the_gap": false}, "bare_at_mid-gap_in_HSE06": [{"charge": "0", "net_spin_moment_mu_B": 1, "atoms": [{"atom": "Si112", "bonds_angstrom": {"O195": 1.62, "O199": 1.626, "O151": 1.645}, "bond_angles_degrees": [105.6, 109.5, 112.3], "iao_charge": 1.4, "iao_charge_in_the_clean_stack": 1.59}], "largest_move_of_a_host_atom_angstrom": {"within 5 Å": 0.03, "beyond": 0.02}, "hirshfeld_spins": {"Si112": 0.7}, "hyperfine_couplings_MHz": [{"atom": "Si112", "isotope": "Si-29", "isotropic": -1169.2, "principal_values": [-1281.8, -1113.0, -1112.7]}, {"atom": "O199", "isotope": "O-17", "isotropic": -85.6, "principal_values": [-107.8, -75.2, -73.7]}, {"atom": "O195", "isotope": "O-17", "isotropic": -77.5, "principal_values": [-96.7, -68.5, -67.4]}, {"atom": "O151", "isotope": "O-17", "isotropic": -61.4, "principal_values": [-86.2, -49.5, -48.4]}], "localised_orbitals": [{"eV": -1.12, "spin": "up", "filling": 1.0, "share_on_the_near_atoms": 0.53, "largest_shares": {"Si112": 0.35, "O151": 0.06}}, {"eV": -1.08, "spin": "up", "filling": 1.0, "share_on_the_near_atoms": 0.4, "largest_shares": {"Si112": 0.26, "O151": 0.04, "O199": 0.04}}], "included_correction_for_periodic_images_eV": 0.0}], "passivated_in_HSE06": [{"charge": "0", "net_spin_moment_mu_B": 0, "atoms": [{"atom": "O209", "bonds_angstrom": {"H210": 0.959, "Si112": 1.613}, "bond_angles_degrees": [120.1], "iao_charge": -0.86}, {"atom": "H210", "bonds_angstrom": {"O209": 0.959}, "iao_charge": 0.41}, {"atom": "Si112", "bonds_angstrom": {"O195": 1.608, "O209": 1.613, "O199": 1.621, "O151": 1.636}, "bond_angles_degrees": [105.5, 108.3, 109.9, 110.6, 111.1, 111.3], "iao_charge": 1.85, "iao_charge_in_the_clean_stack": 1.59}], "new_bonds_angstrom": {"Si112–O209": 1.61, "O209–H210": 0.96}, "largest_move_of_a_host_atom_angstrom": {"within 5 Å": 0.06, "beyond": 0.04}, "included_correction_for_periodic_images_eV": 0.0, "near_atoms_angstrom": {"O209": [0.19, 0.18, -0.39], "H210": [0.35, 0.95, 0.16], "Si112": [-0.54, -1.12, 0.23], "O199": [-1.61, -0.66, 1.36], "O151": [0.55, -2.18, 0.83], "O195": [-1.28, -1.9, -0.97], "O178": [0.44, 2.89, 1.1], "O143": [2.76, -1.79, -0.48], "Si130": [1.84, -2.93, 0.22], "Si129": [-2.57, 0.16, 2.36], "O202": [2.66, 1.74, 1.56], "O162": [-1.94, 2.99, -0.04], "Si121": [-2.01, -2.49, -2.26], "Si142": [-0.67, 3.86, 0.4], "O161": [2.42, -0.4, 3.12], "Si133": [1.87, 3.12, 1.81], "Si120": [3.46, 0.52, 2.29], "H115": [-0.73, 3.53, -2.41], "O164": [1.35, -4.03, -0.87], "H111": [-0.33, 2.67, 3.55], "O148": [0.04, 4.52, -0.89]}}], "hydrogen's_vibrations_in_r²SCAN": {"charge": "0", "stretches_with_only_that_bond's_atoms_moving_per_cm": [{"bond": "O209–H210", "length_angstrom": 0.962, "with_H": {"harmonic": 3785, "anharmonic_fundamental": 3597}, "with_D": {"harmonic": 2756, "anharmonic_fundamental": 2655}}]}, "higher_forms_with_the_passivant": {"charge 0": {"r²SCAN": [{"eV_higher": 0.03, "net_spin_moment_mu_B": 0, "new_bonds_angstrom": {"Si112–O209": 1.62, "O209–H210": 0.96}}]}}, "run_times": ["r²SCAN relaxation in our DFT code, 8 runs (207 to 208 atoms): 37 to 282 s each on 16 vCPUs (AMD EPYC).", "search of the defect's forms with the learned potential PET-MAD, 3 runs (207 to 209 atoms): 222 to 266 s each on 16 vCPUs (AMD EPYC, Intel Xeon).", "r²SCAN single point with a search for lower states in our DFT code, 4 runs (207 to 208 atoms): 97 to 563 s each on 16 vCPUs (AMD EPYC).", "r²SCAN rough single points on the proposed forms in our DFT code, 6 runs (207 to 209 atoms): 17 to 107 s each on 16 vCPUs (AMD EPYC, AMD EPYC 9755, Intel Xeon).", "HSE06 relaxation in our DFT code, 4 runs (207 to 208 atoms): 168 to 451 s each on 16 vCPUs (AMD EPYC).", "HSE06 single point with a search for lower states in our DFT code, 2 runs (208 to 209 atoms): 31 to 34 s each on one H100.", "HSE06 relaxation in our DFT code (207 atoms): 29 s on one H200.", "HSE06 single point with a search for lower states in our DFT code, 3 runs (207 atoms): 29 to 36 s each on one H200.", "HISS single point with a search for lower states in our DFT code, 4 runs (207 to 208 atoms): 42 to 62 s each on one H200.", "TASK single point with a search for lower states in our DFT code, 4 runs (207 to 208 atoms): 91 to 146 s each on 16 vCPUs (AMD EPYC).", "r²SCAN relaxation in our DFT code, 6 runs (209 atoms): 10 to 14 s each on one H100.", "relaxations with a learned potential, and not DFT, 2 runs (209 atoms): 3 to 10 s each on one shared H100.", "r²SCAN single point with a search for lower states in our DFT code (209 atoms): 10 s on one H100.", "HSE06 relaxation in our DFT code (209 atoms): 14 s on one H100.", "HISS single point with a search for lower states in our DFT code (209 atoms): 44 s on one H100.", "r²SCAN displacements of hydrogen in our DFT code (209 atoms): 306 s on 16 vCPUs (AMD EPYC 9755)."]}